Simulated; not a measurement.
{"formula": "BiB3O6", "space_group": "C2", "property": "the elastic constants, and the bulk, shear and Young's moduli, in a hybrid", "method": {"name": "small strains in a hybrid, starting from the crystal as relaxed in r²SCANh", "program": "dft", "run_in": "r²SCANh", "as_run": ["The DFT code strained the relaxed crystal in r²SCANh. Its stresses are corrected for a coarse k-mesh by runs of r²SCAN."], "by_quantity": ["bulk modulus: r²SCANh, Hill's mean"], "in_general": "The crystal is strained slightly along each independent direction, in the hybrid that relaxed it and its own magnetic order. Each cell's atoms are relaxed on a coarse k-mesh, and r²SCAN's change of stress on a fine one corrects for that, except in a magnetic or correlated insulator, or where a strain nearly closes r²SCAN's gap. The moduli are Hill's means at 0 K. The DFT code relaxes the crystal and each strained cell's atoms, and gives the stresses. Our own scripts combine them and fit the constants."}, "notes": ["The DFT code strained the relaxed crystal in r²SCANh. Its stresses are corrected for a coarse k-mesh by runs of r²SCAN."], "caution": "Some of these results are doubtful; see the notes after them.", "structure": {"cell": {"a": 7.065, "b": 5.084, "c": 6.531, "beta": 105.33}, "sites": [["Bi", "2a", 0, 0, 0], ["B", "2b", 0, 0.7175, 0.5], ["B", "4c", 0.2486, 0.5608, 0.3052], ["O", "4c", 0.0929, 0.8918, 0.683], ["O", "4c", 0.1481, 0.5523, 0.4522], ["O", "4c", 0.2079, 0.7052, 0.1228]], "relaxed_in": "r²SCANh", "starting_structure": "a measured one from the Crystallography Open Database"}, "values": {"bulk_modulus_in_GPa": 53, "shear_modulus_in_GPa": 33, "Young's_modulus_in_GPa": 81}, "notes_on_the_results": {"notes": ["Elastic constants in GPa (atoms relaxed under strains of about 1%, x along a and y in the plane of a and b): C₁₁ = 217, C₁₂ = 68.8, C₁₃ = 66.4, C₂₂ = 48.0, C₂₃ = 10.5, C₃₃ = 134, C₄₄ = 14.4, C₅₅ = 81.7, C₆₆ = 74.3, C₁₅ = −62.1, C₂₅ = 9.9, C₃₅ = −60.8, C₄₆ = −8.0.", "A polycrystal, by Hill's mean: bulk modulus 53.4 GPa, shear modulus 32.5 GPa, Young's modulus 81.2 GPa, Poisson's ratio 0.25. The crystal is so anisotropic that the mean is only a rough guide, since Reuss's and Voigt's bounds put the bulk modulus between 30.1 and 76.8 GPa and the shear modulus between 14.1 and 51.0 GPa.", "Held at the hybrid's lattice and not its own, and with its atoms relaxed, r²SCAN gives a bulk modulus of 52.7 GPa and a shear modulus of 31.4 GPa."]}, "run_times": {"this_calculation": ["r²SCAN relaxation in a fixed cell for the elastic constants, 9 runs (10 atoms, 192 k-points): from 8 s to 29 s (both of those: 6 steps) on 16 vCPUs, summing to 2.1 min.", "r²SCANh relaxation in a fixed cell for the elastic constants, 8 runs (10 atoms, 30 k-points, 4 steps): 8 to 21 s each on 16 vCPUs, summing to 88 s.", "r²SCAN single point for the elastic constants, 16 runs (10 atoms): from 4 s (30 k-points) to 16 s (192 k-points) on 4 vCPUs (AMD EPYC), summing to 2.2 min.", "Together these used 65 vCPU-minutes."]}}